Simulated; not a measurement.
{"material": "monolayer InSe on Bi(0001)", "family": "contacts to monolayer semiconductors", "design": {"channel": "InSe", "contact": "Bi", "face": null}, "system": "monolayer InSe on Bi(0001)", "channel": "InSe", "contact": "Bi", "contact_structure": "arsenic type", "contact_face": "(0001)", "method": "One unstrained sheet on a slab of the contact, relaxed in r²SCAN+rVV10 by our DFT code, with 0.1 eV of Gaussian smearing, from a structure that the learned potential PET-MAD had chosen and relaxed. The free sheet's HSE06 band edges, with spin–orbit shifts from r²SCAN in VASP, are placed by the electrostatic potential at the sheet's innermost atoms. The values are the cells' weighted mean.", "check_against_measurements": {"summary": "Against published spectra of 18 monolayers on clean conductors (such as those of Bruix et al.), hole barriers were 0.20 eV off (root mean square, and 0.64 at worst), and the change from one channel to another 0.13 eV off, while three monolayer transistors' electron barriers (Xing et al. and Liu et al.) were 0.16 to 0.63 eV under the calculated ones. The change from one contact to another is much less sure: in those spectra it was 0.23 eV off, no better than predicting no change (0.20), and in devices, mostly of thicker flakes that were calculated as one sheet, it was 0.34 eV off against 0.42, a gain that rests on one laboratory's series, with only 5 of 14 large calculated changes measured at half their size or more. One more measured contact gave no result, as its relaxation didn't settle. A later comparison, with one spectrum each of MoSSe, WSSe, PtTe₂, phosphorene, arsenene and PbI₂ (such as that of Sakano et al.), was worse: their hole barriers were 0.38 eV off (0.73 for phosphorene), and a change of channel 0.41 eV, against 0.73 for predicting none. Beyond those, only the dichalcogenides of Mo and W, PtSe₂, InSe and GaSe were compared. The other properties, the metallic compounds and most of the other contacts weren't.", "properties": {"electron barrier": {"bar": "missed, with an error of 0.23 eV in a change of contact in spectra, against 0.20 for predicting no change, though it met the bar in devices and, over all the spectra, for a change of channel", "least_change_taken_as_resolved": "0.45 eV"}, "hole barrier": {"bar": "missed, with an error of 0.23 eV in a change of contact in spectra, against 0.20 for predicting no change, though it met the bar in devices and, over all the spectra, for a change of channel", "least_change_taken_as_resolved": "0.45 eV"}}, "failed": {"a barrier's change between two contacts, against spectra": "an error in a change of 0.23 eV, against a bar of 0.40 and 0.20 for predicting no change, though it beat that against devices"}}, "limits": "This is an ideal, clean and static contact to an undoped sheet, unlike a metal that is evaporated straight onto one. The free sheet's edges are moved rigidly, which leaves out the contact's screening of the gap and the mixing of their states. Barriers read from transistors can be far lower. Only pure Fe, Co and Ni have spin, and no charge density wave is looked for. The sheet can shift one thin slab's work function by up to about 0.3 eV.", "definitions": "The electron barrier is the sheet's conduction edge less the Fermi level, and the hole barrier the Fermi level less its valence edge. The spacing is between the two facing planes of atoms. The work of separation parts the two without letting either relax.", "free_sheet": {"structure": "GaSe type", "lattice_A": [4.007, 4.007], "ionisation_energy_eV": 6.473, "electron_affinity_eV": 4.061}, "values": {"electron_barrier_eV": 0.231, "hole_barrier_eV": 2.181, "work_function_of_slab_underside_eV": 4.132, "vacuum_level_change_on_adding_sheet_eV": 0.201, "rigid_work_of_separation_J_per_m2": 0.249, "spacing_between_outer_planes_A": 3.303}, "cells": [{"contact_thickness": "6 planes", "contact_strains": [0.0053, 0.0053], "area_A2": 125.15, "weight": 0.5, "values": {"electron_barrier_eV": 0.234, "hole_barrier_eV": 2.178, "work_function_of_slab_underside_eV": 4.135, "vacuum_level_change_on_adding_sheet_eV": 0.201, "rigid_work_of_separation_J_per_m2": 0.248, "spacing_between_outer_planes_A": 3.304}, "largest_force_eV_per_A": 0.025, "structure_from_learned_potential": {"cell_A": [[12.021, 0.0, 0.0], [-6.011, 10.411, 0.0], [0.0, 0.0, 32.486]], "symbols": ["In", "In", "Se", "Se", "In", "In", "Se", "Se", "In", "In", "Se", "Se", "In", "In", "Se", "Se", "In", "In", "Se", "Se", "In", "In", "Se", "Se", "In", "In", "Se", "Se", "In", "In", "Se", "Se", "In", "In", "Se", "Se", "Bi", "Bi", "Bi", "Bi", "Bi", "Bi", "Bi", "Bi", "Bi", "Bi", "Bi", "Bi", "Bi", "Bi", "Bi", "Bi", "Bi", "Bi", "Bi", "Bi", "Bi", "Bi", "Bi", "Bi", "Bi", "Bi", "Bi", "Bi", "Bi", "Bi", "Bi", "Bi", "Bi", "Bi", "Bi", "Bi", "Bi", "Bi", "Bi", "Bi", "Bi", "Bi"], "positions_A": [[10.128, 0.367, 24.242], [10.157, 0.368, 21.456], [10.124, 2.693, 25.486], [10.155, 2.648, 20.093], [8.117, 3.822, 24.18], [8.125, 3.799, 21.371], [8.122, 6.124, 25.485], [8.089, 6.114, 20.072], [6.106, 7.274, 24.228], [6.1, 7.23, 21.436], [6.129, 9.6, 25.485], [6.113, 9.554, 20.166], [14.133, 0.356, 24.185], [14.15, 0.347, 21.38], [14.121, 2.668, 25.469], [14.12, 2.646, 20.047], [12.126, 3.835, 24.182], [12.149, 3.838, 21.373], [12.096, 6.139, 25.485], [12.113, 6.162, 20.075], [10.105, 7.297, 24.181], [10.091, 7.291, 21.371], [10.117, 9.606, 25.473], [10.127, 9.601, 20.054], [18.119, 0.368, 24.186], [18.109, 0.376, 21.383], [18.129, 2.679, 25.468], [18.134, 2.674, 20.05], [16.12, 3.818, 24.175], [16.118, 3.794, 21.368], [16.109, 6.122, 25.484], [16.076, 6.145, 20.139], [14.103, 7.303, 24.229], [14.083, 7.309, 21.438], [14.11, 9.628, 25.486], [14.154, 9.639, 20.169], [-0.008, 0.033, 16.832], [4.277, 1.49, 16.878], [0.871, 4.449, 16.884], [-2.579, 7.453, 16.889], [8.549, 2.966, 16.877], [5.169, 5.936, 16.845], [1.693, 8.903, 16.83], [2.578, 6.419, 15.268], [6.879, 7.944, 15.276], [9.416, 0.505, 15.265], [5.996, 3.451, 15.264], [-0.891, 9.425, 15.27], [1.724, 2.003, 15.26], [-1.727, 4.957, 15.32], [4.293, 8.428, 12.755], [-3.435, 9.915, 12.755], [-0.859, 2.479, 12.755], [7.728, 5.453, 12.755], [6.869, 0.992, 12.755], [3.435, 3.966, 12.755], [0.0, 6.941, 12.755], [0.859, 4.462, 11.169], [5.152, 5.949, 11.169], [1.717, 8.924, 11.169], [4.293, 1.487, 11.169], [-2.576, 7.436, 11.169], [0.0, 0.0, 11.169], [8.587, 2.974, 11.169], [2.576, 6.445, 8.598], [6.869, 7.932, 8.598], [9.445, 0.496, 8.598], [6.011, 3.47, 8.598], [-0.859, 9.419, 8.598], [1.717, 1.983, 8.598], [-1.717, 4.958, 8.598], [-0.859, 2.479, 7.0], [3.435, 3.966, 7.0], [0.0, 6.941, 7.0], [-3.435, 9.915, 7.0], [7.728, 5.453, 7.0], [4.293, 8.428, 7.0], [6.869, 0.992, 7.0]]}, "structure_after_dft": {"cell_A": [[12.021, 0.0, 0.0], [-6.011, 10.411, 0.0], [0.0, 0.0, 32.486]], "symbols": ["In", "In", "Se", "Se", "In", "In", "Se", "Se", "In", "In", "Se", "Se", "In", "In", "Se", "Se", "In", "In", "Se", "Se", "In", "In", "Se", "Se", "In", "In", "Se", "Se", "In", "In", "Se", "Se", "In", "In", "Se", "Se", "Bi", "Bi", "Bi", "Bi", "Bi", "Bi", "Bi", "Bi", "Bi", "Bi", "Bi", "Bi", "Bi", "Bi", "Bi", "Bi", "Bi", "Bi", "Bi", "Bi", "Bi", "Bi", "Bi", "Bi", "Bi", "Bi", "Bi", "Bi", "Bi", "Bi", "Bi", "Bi", "Bi", "Bi", "Bi", "Bi", "Bi", "Bi", "Bi", "Bi", "Bi", "Bi"], "positions_A": [[10.134, 0.358, 24.235], [10.146, 0.369, 21.456], [10.132, 2.687, 25.468], [10.151, 2.651, 20.109], [8.124, 3.81, 24.17], [8.123, 3.805, 21.374], [8.121, 6.111, 25.468], [8.086, 6.118, 20.09], [6.103, 7.261, 24.22], [6.099, 7.242, 21.439], [6.13, 9.586, 25.475], [6.107, 9.561, 20.176], [14.128, 0.344, 24.181], [14.141, 0.348, 21.39], [14.121, 2.66, 25.451], [14.12, 2.649, 20.073], [12.129, 3.834, 24.171], [12.143, 3.84, 21.377], [12.092, 6.134, 25.468], [12.108, 6.162, 20.092], [10.099, 7.286, 24.169], [10.089, 7.294, 21.374], [10.116, 9.595, 25.455], [10.121, 9.607, 20.08], [18.121, 0.359, 24.183], [18.109, 0.379, 21.393], [18.132, 2.674, 25.451], [18.132, 2.676, 20.073], [16.122, 3.812, 24.17], [16.116, 3.802, 21.377], [16.102, 6.115, 25.469], [16.077, 6.148, 20.153], [14.099, 7.302, 24.22], [14.082, 7.31, 21.439], [14.113, 9.625, 25.475], [14.145, 9.64, 20.179], [-0.001, 0.048, 16.774], [4.288, 1.495, 16.827], [0.876, 4.444, 16.836], [-2.558, 7.461, 16.844], [8.545, 2.979, 16.829], [5.19, 5.941, 16.789], [1.702, 8.895, 16.768], [2.59, 6.41, 15.201], [6.898, 7.953, 15.214], [9.42, 0.514, 15.203], [6.002, 3.455, 15.185], [-0.879, 9.433, 15.196], [1.739, 2.006, 15.182], [-1.718, 4.961, 15.255], [4.293, 8.428, 12.736], [-3.435, 9.915, 12.736], [-0.859, 2.479, 12.736], [7.728, 5.453, 12.736], [6.869, 0.992, 12.736], [3.435, 3.966, 12.736], [0.0, 6.941, 12.736], [0.859, 4.462, 11.146], [5.152, 5.949, 11.146], [1.717, 8.924, 11.146], [4.293, 1.487, 11.146], [-2.576, 7.436, 11.146], [0.0, 0.0, 11.146], [8.587, 2.974, 11.146], [2.576, 6.445, 8.679], [6.869, 7.932, 8.679], [9.445, 0.496, 8.679], [6.011, 3.47, 8.679], [-0.859, 9.419, 8.679], [1.717, 1.983, 8.679], [-1.717, 4.958, 8.679], [-0.859, 2.479, 7.075], [3.435, 3.966, 7.075], [0.0, 6.941, 7.075], [-3.435, 9.915, 7.075], [7.728, 5.453, 7.075], [4.293, 8.428, 7.075], [6.869, 0.992, 7.075]]}}, {"contact_thickness": "8 planes", "contact_strains": [0.0053, 0.0053], "area_A2": 125.15, "weight": 0.5, "values": {"electron_barrier_eV": 0.227, "hole_barrier_eV": 2.185, "work_function_of_slab_underside_eV": 4.129, "vacuum_level_change_on_adding_sheet_eV": 0.2, "rigid_work_of_separation_J_per_m2": 0.249, "spacing_between_outer_planes_A": 3.301}, "largest_force_eV_per_A": 0.003, "structure_from_learned_potential": {"cell_A": [[12.021, 0.0, 0.0], [-6.011, 10.411, 0.0], [0.0, 0.0, 36.594]], "symbols": ["In", "In", "Se", "Se", "In", "In", "Se", "Se", "In", "In", "Se", "Se", "In", "In", "Se", "Se", "In", "In", "Se", "Se", "In", "In", "Se", "Se", "In", "In", "Se", "Se", "In", "In", "Se", "Se", "In", "In", "Se", "Se", "Bi", "Bi", "Bi", "Bi", "Bi", "Bi", "Bi", "Bi", "Bi", "Bi", "Bi", "Bi", "Bi", "Bi", "Bi", "Bi", "Bi", "Bi", "Bi", "Bi", "Bi", "Bi", "Bi", "Bi", "Bi", "Bi", "Bi", "Bi", "Bi", "Bi", "Bi", "Bi", "Bi", "Bi", "Bi", "Bi", "Bi", "Bi", "Bi", "Bi", "Bi", "Bi", "Bi", "Bi", "Bi", "Bi", "Bi", "Bi", "Bi", "Bi", "Bi", "Bi", "Bi", "Bi", "Bi", "Bi"], "positions_A": [[10.14, 0.367, 28.346], [10.168, 0.365, 25.557], [10.136, 2.695, 29.589], [10.165, 2.645, 24.191], [8.128, 3.822, 28.281], [8.135, 3.796, 25.47], [8.13, 6.125, 29.586], [8.098, 6.112, 24.17], [6.111, 7.274, 28.331], [6.109, 7.23, 25.536], [6.14, 9.6, 29.593], [6.123, 9.551, 24.262], [14.139, 0.355, 28.284], [14.159, 0.345, 25.477], [14.13, 2.668, 29.568], [14.129, 2.645, 24.145], [12.136, 3.839, 28.283], [12.158, 3.836, 25.472], [12.104, 6.142, 29.586], [12.124, 6.162, 24.174], [10.111, 7.299, 28.281], [10.101, 7.29, 25.47], [10.127, 9.609, 29.571], [10.138, 9.6, 24.152], [18.131, 0.37, 28.286], [18.122, 0.374, 25.48], [18.137, 2.682, 29.567], [18.144, 2.673, 24.147], [16.128, 3.822, 28.274], [16.127, 3.794, 25.464], [16.114, 6.123, 29.59], [16.084, 6.145, 24.236], [14.112, 7.31, 28.333], [14.094, 7.31, 25.539], [14.12, 9.633, 29.594], [14.167, 9.639, 24.265], [-0.006, 0.034, 20.944], [4.279, 1.491, 20.981], [0.871, 4.451, 20.99], [-2.577, 7.454, 20.995], [8.551, 2.969, 20.985], [5.17, 5.936, 20.955], [1.693, 8.904, 20.943], [2.579, 6.423, 19.376], [6.878, 7.945, 19.384], [9.418, 0.505, 19.376], [6.0, 3.454, 19.369], [-0.888, 9.424, 19.375], [1.722, 2.003, 19.365], [-1.727, 4.958, 19.422], [4.293, 8.428, 16.868], [-3.435, 9.915, 16.868], [-0.859, 2.479, 16.868], [7.728, 5.453, 16.868], [6.869, 0.992, 16.868], [3.435, 3.966, 16.868], [0.0, 6.941, 16.868], [0.859, 4.462, 15.279], [5.152, 5.949, 15.279], [1.717, 8.924, 15.279], [4.293, 1.487, 15.279], [-2.576, 7.436, 15.279], [0.0, 0.0, 15.279], [8.587, 2.974, 15.279], [2.576, 6.445, 12.756], [6.869, 7.932, 12.756], [9.445, 0.496, 12.756], [6.011, 3.47, 12.756], [-0.859, 9.419, 12.756], [1.717, 1.983, 12.756], [-1.717, 4.958, 12.756], [-0.859, 2.479, 11.169], [3.435, 3.966, 11.169], [0.0, 6.941, 11.169], [-3.435, 9.915, 11.169], [7.728, 5.453, 11.169], [4.293, 8.428, 11.169], [6.869, 0.992, 11.169], [0.859, 4.462, 8.602], [5.152, 5.949, 8.602], [1.717, 8.924, 8.602], [4.293, 1.487, 8.602], [-2.576, 7.436, 8.602], [0.0, 0.0, 8.602], [8.587, 2.974, 8.602], [9.445, 0.496, 7.0], [1.717, 1.983, 7.0], [-1.717, 4.958, 7.0], [6.869, 7.932, 7.0], [6.011, 3.47, 7.0], [2.576, 6.445, 7.0], [-0.859, 9.419, 7.0]]}, "structure_after_dft": {"cell_A": [[12.021, 0.0, 0.0], [-6.011, 10.411, 0.0], [0.0, 0.0, 36.594]], "symbols": ["In", "In", "Se", "Se", "In", "In", "Se", "Se", "In", "In", "Se", "Se", "In", "In", "Se", "Se", "In", "In", "Se", "Se", "In", "In", "Se", "Se", "In", "In", "Se", "Se", "In", "In", "Se", "Se", "In", "In", "Se", "Se", "Bi", "Bi", "Bi", "Bi", "Bi", "Bi", "Bi", "Bi", "Bi", "Bi", "Bi", "Bi", "Bi", "Bi", "Bi", "Bi", "Bi", "Bi", "Bi", "Bi", "Bi", "Bi", "Bi", "Bi", "Bi", "Bi", "Bi", "Bi", "Bi", "Bi", "Bi", "Bi", "Bi", "Bi", "Bi", "Bi", "Bi", "Bi", "Bi", "Bi", "Bi", "Bi", "Bi", "Bi", "Bi", "Bi", "Bi", "Bi", "Bi", "Bi", "Bi", "Bi", "Bi", "Bi", "Bi", "Bi"], "positions_A": [[10.142, 0.358, 28.296], [10.159, 0.367, 25.518], [10.14, 2.687, 29.532], [10.161, 2.65, 24.175], [8.131, 3.811, 28.234], [8.132, 3.802, 25.439], [8.13, 6.114, 29.529], [8.096, 6.114, 24.155], [6.111, 7.262, 28.281], [6.108, 7.239, 25.5], [6.138, 9.588, 29.537], [6.118, 9.558, 24.239], [14.136, 0.345, 28.243], [14.152, 0.346, 25.452], [14.129, 2.66, 29.513], [14.13, 2.648, 24.138], [12.137, 3.834, 28.235], [12.153, 3.839, 25.44], [12.101, 6.136, 29.53], [12.119, 6.161, 24.154], [10.108, 7.288, 28.23], [10.099, 7.293, 25.434], [10.125, 9.596, 29.517], [10.132, 9.605, 24.14], [18.129, 0.36, 28.245], [18.118, 0.377, 25.455], [18.14, 2.674, 29.515], [18.141, 2.674, 24.137], [16.13, 3.814, 28.234], [16.126, 3.8, 25.44], [16.111, 6.117, 29.532], [16.086, 6.146, 24.217], [14.108, 7.303, 28.281], [14.092, 7.31, 25.5], [14.121, 9.625, 29.536], [14.157, 9.64, 24.243], [-0.002, 0.041, 20.839], [4.287, 1.491, 20.894], [0.874, 4.439, 20.901], [-2.561, 7.456, 20.911], [8.546, 2.974, 20.895], [5.187, 5.938, 20.855], [1.7, 8.892, 20.838], [2.587, 6.408, 19.268], [6.897, 7.947, 19.278], [9.418, 0.51, 19.269], [6.002, 3.451, 19.254], [-0.881, 9.428, 19.264], [1.738, 2.002, 19.25], [-1.72, 4.958, 19.32], [4.293, 8.428, 16.835], [-3.435, 9.915, 16.835], [-0.859, 2.479, 16.835], [7.728, 5.453, 16.835], [6.869, 0.992, 16.835], [3.435, 3.966, 16.835], [0.0, 6.941, 16.835], [0.859, 4.462, 15.236], [5.152, 5.949, 15.236], [1.717, 8.924, 15.236], [4.293, 1.487, 15.236], [-2.576, 7.436, 15.236], [0.0, 0.0, 15.236], [8.587, 2.974, 15.236], [2.576, 6.445, 12.821], [6.869, 7.932, 12.821], [9.445, 0.496, 12.821], [6.011, 3.47, 12.821], [-0.859, 9.419, 12.821], [1.717, 1.983, 12.821], [-1.717, 4.958, 12.821], [-0.859, 2.479, 11.224], [3.435, 3.966, 11.224], [0.0, 6.941, 11.224], [-3.435, 9.915, 11.224], [7.728, 5.453, 11.224], [4.293, 8.428, 11.224], [6.869, 0.992, 11.224], [0.859, 4.462, 8.776], [5.152, 5.949, 8.776], [1.717, 8.924, 8.776], [4.293, 1.487, 8.776], [-2.576, 7.436, 8.776], [0.0, 0.0, 8.776], [8.587, 2.974, 8.776], [9.445, 0.496, 7.171], [1.717, 1.983, 7.171], [-1.717, 4.958, 7.171], [6.869, 7.932, 7.171], [6.011, 3.47, 7.171], [2.576, 6.445, 7.171], [-0.859, 9.419, 7.171]]}}], "notes_on_the_results": {"notes": ["in the slab's own method the sheet's conduction edge lies at +0.08 eV from the Fermi level, so with 0.1 eV of smearing electrons enter that band and hold the Fermi level there; the electron barrier uses HSE06's edge with its spin–orbit shift, which lies at +0.15 eV from that one"]}, "run_times": ["starting structure from the learned potential PET-MAD, 2 runs (78 to 92 atoms): 37 to 43 s each on 16 vCPUs (AMD EPYC).", "r²SCAN+rVV10 relaxation in our DFT code, 2 runs (78 to 92 atoms): 468 to 2,494 s each on 16 vCPUs (Intel Xeon).", "r²SCAN+rVV10 single point in our DFT code, 2 runs (78 to 92 atoms): 105 to 176 s each on 60 vCPUs (AMD EPYC).", "r²SCAN+rVV10 single points on the whole and its two parts in our DFT code, 2 runs (78 to 92 atoms): 230 to 298 s each on 16 vCPUs (AMD EPYC)."]}